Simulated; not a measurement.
{"formula": "KReF8", "space_group": "P4/nmm", "property": "spin–orbit splittings at the band edges", "method": {"name": "r²SCAN with spin–orbit coupling", "program": "dft", "known_error": "In our tests on 11 semiconductors with no atom heavier than tellurium, r²SCAN's split-off energies were typically 5% under the measured ones (in Carrier and Wei, arXiv:cond-mat/0403409), while its gaps are usually too narrow, and its spin splittings have had only one test against measurement (Sakano et al., arXiv:1205.3005)."}, "notes": ["The bands, and so the gap, were made self-consistent with spin–orbit coupling, with no atom moved.", "The crystal has an inversion, which with time reversal keeps every level twofold, so no band's spins are split.", "The remaining notes are on the crystal's structure and ground state.", "The gap of a halide in r²SCAN is typically 25 to 35% too narrow, by our tests."], "structure": {"origin_choice": 2, "cell": {"a": 7.324, "c": 4.949}, "sites": [["K", "2a", 0.75, 0.25, 0], ["Re", "2c", 0.25, 0.25, 0.3951], ["F", "8i", 0.25, 0.0314, 0.598], ["F", "8j", 0.0965, 0.0965, 0.1834]], "relaxed_in": "r²SCAN", "starting_structure": "a guess, made by putting other elements into another crystal's structure, and relaxing or resizing it with learned potentials"}, "values": {"r²SCAN_gap_without_the_coupling_eV": 2.21, "r²SCAN_gap_with_the_coupling_eV": 2.2, "valence_top_at": "Z", "conduction_bottom_at": "Γ", "valence_spin_splitting_meV": 0, "valence_spin_splitting_coefficient_α_eV_Å": 0, "conduction_spin_splitting_meV": 0, "conduction_spin_splitting_coefficient_α_eV_Å": 0}, "ground_state": {"method": "r²SCAN", "program": "dft", "energy_above_hull_meV_per_atom": 0, "magnetic_order": "none"}, "notes_on_the_results": {"notes": ["Without the coupling, neither edge is a threefold level that lies clear of the other bands, so no split-off energy is given."]}, "run_times": {"this_property": ["r²SCAN+SOC single point with band energies (20 atoms, 48 k-points, with a search for the band edges over many further k-points): 10 s on 16 vCPUs (AMD EPYC)."]}}